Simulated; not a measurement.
{"formula": "Bi4O3(BO3)2", "space_group": "P2_1/c", "property": "band gap under pressure", "method": {"name": "r²SCAN, from cells of slightly less and more volume with the shape and atoms relaxed, at 0 K", "program": "dft", "known_error": "In our tests of r²SCAN on nine mostly stiff crystals without moments, the gap's dE/d ln V was on average 1.0 eV from the measured one and its dE/dP 7 meV per GPa, though a soft crystal's error per GPa can be many times that."}, "notes": ["The slopes leave out spin–orbit coupling, which can change them.", "The remaining notes are on the crystal's structure and ground state.", "With spin–orbit coupling a gap in r²SCAN is usually too narrow, so it needn't be nearer the real one than the gap without."], "caution": "Some of these results are doubtful; see the notes after them.", "structure": {"cell": {"a": 11.14, "b": 6.635, "c": 11.083, "beta": 90.89}, "sites": [["Bi", "4e", 0.0036, 0.0769, 0.1585], ["Bi", "4e", 0.1565, 0.5639, 0.0199], ["Bi", "4e", 0.3053, 0.0489, 0.9908], ["Bi", "4e", 0.492, 0.0167, 0.3467], ["B", "4e", 0.2518, 0.2346, 0.7661], ["B", "4e", 0.2754, 0.7423, 0.2453], ["O", "4e", -0.0003, 0.6036, 0.8946], ["O", "4e", 0.1165, 0.5996, 0.5041], ["O", "4e", 0.1595, 0.678, 0.2206], ["O", "4e", 0.1783, 0.2299, 0.8665], ["O", "4e", 0.2123, 0.1847, 0.1586], ["O", "4e", 0.3127, 0.7119, 0.8604], ["O", "4e", 0.3524, 0.7449, 0.6481], ["O", "4e", 0.3645, 0.1568, 0.7828], ["O", "4e", 0.421, 0.1547, 0.5135]], "relaxed_in": "r²SCAN", "starting_structure": "a measured one from the Crystallography Open Database"}, "values": {"gap_slope_with_pressure_meV_per_GPa": 1.0, "gap_slope_with_log_volume_eV": -0.07, "least_direct_gap_slope_with_log_volume_eV": -0.07, "hydrostatic_bulk_modulus_GPa": 73.6}, "ground_state": {"method": "r²SCAN", "program": "dft", "energy_above_hull_meV_per_atom": 0, "band_gap_eV": 3.28, "band_gap_with_spin_orbit_eV": 2.82, "magnetic_order": "none"}, "notes_on_the_results": {"notes": ["With 2% less and more volume (steps of 0.02 in ln V), and the shape and atoms relaxed, the pressure changes by +1.64 and −1.31 GPa, which is a bulk modulus of 73.6 GPa. Each 1% of volume changes a by 0.29%, b by 0.45% and c by 0.26%, and the angles too.", "The r²SCAN gap changes by +3 meV when squeezed and by 0 meV when stretched, so dE/d ln V is −0.07 eV and dE/dP is 1.0 meV per GPa. The two sides differ, so that slope is rough.", "The gap stays direct, so the least direct gap has nearly the same slope.", "A slope of under 1 eV in the volume is within the method's error, so even its sign is unsure.", "The remaining notes are on the crystal's structure and ground state.", "The ground state's band edges weren't searched for again with spin–orbit coupling, so its gap with that may be too wide.", "Without spin–orbit coupling, a wide gap in r²SCAN of an oxide of Bi is typically within about 10% of the measured edge of absorption."]}, "run_times": {"this_property": ["r²SCAN relaxation in a fixed cell, 9 runs (60 atoms, 54 k-points): from 85 s (4 steps) to 3.1 min (8 steps) on 16 vCPUs (AMD EPYC), summing to 20 min.", "r²SCAN single point with band energies, 3 runs (60 atoms, 12 k-points, bands at 22 k-points): 23 to 24 s each on 16 vCPUs (AMD EPYC), summing to 70 s.", "Together these used 5.7 vCPU-hours."]}}